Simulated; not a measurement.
{"series": "Fluorite oxides with 1 Sc on cation sites and 1 Ta on cation sites, in a cell of 32 formula units, stress-free", "what_changes": "the host", "about": "These values are gathered from the members' own records, and the series may have further members that aren't given here. A pair of members is compared in the methods that have both. The methods disagree on it if two put it in opposite orders, each by more than any stated margin, and it's otherwise too close to tell if one is within that margin. Signs are counted likewise. A percentage is null where the mean size is within the margin. Agreement between methods doesn't show that they're right.", "quantities": [{"quantity": "the monoclinic (P2₁/c) phase's energy over the polar phase's, in meV per formula unit", "methods_and_checks": ["DFT, from structures that the learned potential PET-MAD proposed. Each semilocal functional has its own relaxations, and any other method is a single point on those of r²SCAN+rVV10. The nearest checks against measurements follow, for r²SCAN+rVV10. The tetragonal phase's energy over the monoclinic's at 0 K, against the heats of that change in hot HfO2 and ZrO2: 28% too high on 2 values (mark 30%); the change is 98% off. This missed our marks. Whether the dopants with which one lab found a high remanent polarisation (Y, La, Sr, Ba, Nd, Sm and Er) favour polar over monoclinic HfO2, at 6.25%, more than those with a low one (Al, Ga, In, Mg, Co and Ni): 42 of 42 pairs go the right way. This met our marks. The order within either group wasn't tested. Which way HfO2's phases move with more Y, Sr, Ba, Mg or Ce, against experiment: 5 of 6 go the right way. This met our marks. The wrong one is Mg's."], "members": [{"member": "Hf0.5Zr0.5O2", "r²SCAN+rVV10": -39.5, "r²SCAN": -56.1, "PBEsol": -57.0, "LDA": -44.9, "HSE06": -65.9}, {"member": "HfO2", "r²SCAN+rVV10": -45.0, "r²SCAN": -62.2, "PBEsol": -61.5, "LDA": -50.5, "HSE06": -69.8}, {"member": "ZrO2", "r²SCAN+rVV10": -35.2, "r²SCAN": -51.3, "PBEsol": -53.6, "LDA": -40.6, "HSE06": -63.5}], "agreement": {"margin": 2.0, "all methods": {"on_each_member's_sign": {"agree": 3, "disagree": 0}, "on_each_pair's_order": {"agree": 3, "disagree": 0}}, "r²SCAN against r²SCAN+rVV10": {"on_each_member's_sign": {"agree": 3, "disagree": 0}, "on_each_pair's_order": {"agree": 3, "disagree": 0}, "mean_difference": -16.6, "mean_absolute_difference_as_percent_of_the_mean_size": 41.7, "mean_absolute_difference_in_changes_between_members_as_percent_of_their_mean_size": 11.2}, "PBEsol against r²SCAN+rVV10": {"on_each_member's_sign": {"agree": 3, "disagree": 0}, "on_each_pair's_order": {"agree": 3, "disagree": 0}, "mean_difference": -17.5, "mean_absolute_difference_as_percent_of_the_mean_size": 43.8, "mean_absolute_difference_in_changes_between_members_as_percent_of_their_mean_size": 19.4}, "LDA against r²SCAN+rVV10": {"on_each_member's_sign": {"agree": 3, "disagree": 0}, "on_each_pair's_order": {"agree": 3, "disagree": 0}, "mean_difference": -5.43, "mean_absolute_difference_as_percent_of_the_mean_size": 13.6, "mean_absolute_difference_in_changes_between_members_as_percent_of_their_mean_size": 1.0}, "HSE06 against r²SCAN+rVV10": {"on_each_member's_sign": {"agree": 3, "disagree": 0}, "on_each_pair's_order": {"agree": 3, "disagree": 0}, "mean_difference": -26.5, "mean_absolute_difference_as_percent_of_the_mean_size": 66.4, "mean_absolute_difference_in_changes_between_members_as_percent_of_their_mean_size": 35.7}}}, {"quantity": "the tetragonal (P4₂/nmc) phase's energy over the polar phase's, in meV per formula unit", "methods_and_checks": ["DFT, from structures that the learned potential PET-MAD proposed. Each semilocal functional has its own relaxations, and any other method is a single point on those of r²SCAN+rVV10. The nearest checks against measurements follow, for r²SCAN+rVV10. The tetragonal phase's energy over the monoclinic's at 0 K, against the heats of that change in hot HfO2 and ZrO2: 28% too high on 2 values (mark 30%); the change is 98% off. This missed our marks. Whether the dopants with which one lab found a high remanent polarisation (Y, La, Sr, Ba, Nd, Sm and Er) favour polar over monoclinic HfO2, at 6.25%, more than those with a low one (Al, Ga, In, Mg, Co and Ni): 42 of 42 pairs go the right way. This met our marks. The order within either group wasn't tested. Which way HfO2's phases move with more Y, Sr, Ba, Mg or Ce, against experiment: 5 of 6 go the right way. This met our marks. The wrong one is Mg's."], "members": [{"member": "Hf0.5Zr0.5O2", "r²SCAN+rVV10": 54.2, "r²SCAN": 55.9, "PBEsol": 51.2, "LDA": 41.1, "HSE06": 54.1}, {"member": "HfO2", "note": "Its own record lists a doubt. Of the Hf and Zr that could have eight bonds in the tetragonal cell, fewer keep them in r²SCAN (40%) than in r²SCAN+rVV10 (97%). So that cell has distorted there, and part of the difference between the functionals is one of structure.", "r²SCAN+rVV10": 78.4, "PBEsol": 72.9, "LDA": 67.4, "HSE06": 73.8}, {"member": "ZrO2", "r²SCAN+rVV10": 29.5, "r²SCAN": 32.4, "PBEsol": 28.9, "LDA": 14.4, "HSE06": 33.9}]}, {"quantity": "the polar phase's gap, in eV", "methods_and_checks": ["DFT, from structures that the learned potential PET-MAD proposed. Each semilocal functional has its own relaxations, and any other method is a single point on those of r²SCAN+rVV10. The gap counts a defect's level. The nearest checks against measurements follow. The HSE06 gap, against a film of Hf0.5Zr0.5O2: 6% too high on 1 value (mark 10%). This met our marks."], "members": [{"member": "Hf0.5Zr0.5O2", "r²SCAN+rVV10": 4.2, "r²SCAN": 4.21, "PBEsol": 3.7, "LDA": 3.69, "HSE06": 5.33}, {"member": "HfO2", "r²SCAN+rVV10": 4.21, "r²SCAN": 4.22, "PBEsol": 3.72, "LDA": 3.71, "HSE06": 5.36}, {"member": "ZrO2", "r²SCAN+rVV10": 4.14, "r²SCAN": 4.15, "PBEsol": 3.63, "LDA": 3.63, "HSE06": 5.25}], "agreement": {"margin": 0.03, "all methods": {"on_each_member's_sign": {"agree": 3, "disagree": 0}, "on_each_pair's_order": {"agree": 2, "disagree": 0, "too_close_to_tell": 1}}, "r²SCAN against r²SCAN+rVV10": {"on_each_member's_sign": {"agree": 3, "disagree": 0}, "on_each_pair's_order": {"agree": 2, "disagree": 0, "too_close_to_tell": 1}, "mean_difference": 0.01, "mean_absolute_difference_as_percent_of_the_mean_size": 0.2, "mean_absolute_difference_in_changes_between_members_as_percent_of_their_mean_size": 0.0}, "PBEsol against r²SCAN+rVV10": {"on_each_member's_sign": {"agree": 3, "disagree": 0}, "on_each_pair's_order": {"agree": 2, "disagree": 0, "too_close_to_tell": 1}, "mean_difference": -0.5, "mean_absolute_difference_as_percent_of_the_mean_size": 12.0, "mean_absolute_difference_in_changes_between_members_as_percent_of_their_mean_size": 28.6}, "LDA against r²SCAN+rVV10": {"on_each_member's_sign": {"agree": 3, "disagree": 0}, "on_each_pair's_order": {"agree": 2, "disagree": 0, "too_close_to_tell": 1}, "mean_difference": -0.507, "mean_absolute_difference_as_percent_of_the_mean_size": 12.1, "mean_absolute_difference_in_changes_between_members_as_percent_of_their_mean_size": 14.3}, "HSE06 against r²SCAN+rVV10": {"on_each_member's_sign": {"agree": 3, "disagree": 0}, "on_each_pair's_order": {"agree": 2, "disagree": 0, "too_close_to_tell": 1}, "mean_difference": 1.13, "mean_absolute_difference_as_percent_of_the_mean_size": 27.0, "mean_absolute_difference_in_changes_between_members_as_percent_of_their_mean_size": 57.1}}}, {"quantity": "the barrier to uniform reversal by the tetragonal structure, in meV per formula unit", "methods_and_checks": ["DFT, from structures that the learned potential PET-MAD proposed. Each semilocal functional has its own relaxations, and any other method is a single point on those of r²SCAN+rVV10. A barrier is its top over the starting state, so it leaves out the larger climb from any lower structure on the way. Barriers have no measured values. The nearest checks against measurements follow, for r²SCAN+rVV10. The steepest slope of a uniform reversal's energy against its polarisation, on the route where it's least, against the coercive fields along c of (111) HfO2 films with Ce, Y or Zr: 7.7 times as large on 5 values (mark 50%). This missed our marks. Films switch by nuclei and moving walls."], "members": [{"member": "Hf0.5Zr0.5O2", "r²SCAN+rVV10": 62.3, "r²SCAN": 62.1, "PBEsol": 59.2, "LDA": 57.3, "HSE06": 59.1}, {"member": "HfO2", "r²SCAN+rVV10": 84.4, "r²SCAN": 90.9, "PBEsol": 78.8, "LDA": 77.7, "HSE06": 78.1}, {"member": "ZrO2", "r²SCAN+rVV10": 43.0, "r²SCAN": 41.4, "PBEsol": 42.4, "LDA": 40.4, "HSE06": 41.7}], "agreement": {"margin": 2.0, "all methods": {"on_each_member's_sign": {"agree": 3, "disagree": 0}, "on_each_pair's_order": {"agree": 3, "disagree": 0}}, "r²SCAN against r²SCAN+rVV10": {"on_each_member's_sign": {"agree": 3, "disagree": 0}, "on_each_pair's_order": {"agree": 3, "disagree": 0}, "mean_difference": 1.57, "mean_absolute_difference_as_percent_of_the_mean_size": 4.4, "mean_absolute_difference_in_changes_between_members_as_percent_of_their_mean_size": 19.6}, "PBEsol against r²SCAN+rVV10": {"on_each_member's_sign": {"agree": 3, "disagree": 0}, "on_each_pair's_order": {"agree": 3, "disagree": 0}, "mean_difference": -3.1, "mean_absolute_difference_as_percent_of_the_mean_size": 4.9, "mean_absolute_difference_in_changes_between_members_as_percent_of_their_mean_size": 12.1}, "LDA against r²SCAN+rVV10": {"on_each_member's_sign": {"agree": 3, "disagree": 0}, "on_each_pair's_order": {"agree": 3, "disagree": 0}, "mean_difference": -4.77, "mean_absolute_difference_as_percent_of_the_mean_size": 7.5, "mean_absolute_difference_in_changes_between_members_as_percent_of_their_mean_size": 9.9}, "HSE06 against r²SCAN+rVV10": {"on_each_member's_sign": {"agree": 3, "disagree": 0}, "on_each_pair's_order": {"agree": 3, "disagree": 0}, "mean_difference": -3.6, "mean_absolute_difference_as_percent_of_the_mean_size": 5.7, "mean_absolute_difference_in_changes_between_members_as_percent_of_their_mean_size": 12.1}}}, {"quantity": "the barrier to uniform reversal across the cation planes, in meV per formula unit", "methods_and_checks": ["DFT, from structures that the learned potential PET-MAD proposed. Each semilocal functional has its own relaxations, and any other method is a single point on those of r²SCAN+rVV10. A barrier is its top over the starting state, so it leaves out the larger climb from any lower structure on the way. Barriers have no measured values. The nearest checks against measurements follow, for r²SCAN+rVV10. The steepest slope of a uniform reversal's energy against its polarisation, on the route where it's least, against the coercive fields along c of (111) HfO2 films with Ce, Y or Zr: 7.7 times as large on 5 values (mark 50%). This missed our marks. Films switch by nuclei and moving walls."], "members": [{"member": "Hf0.5Zr0.5O2", "r²SCAN+rVV10": 148.4, "r²SCAN": 161.7, "PBEsol": 151.8, "LDA": 147.8, "HSE06": 180.9}, {"member": "HfO2", "r²SCAN+rVV10": 166.3, "r²SCAN": 179.9, "PBEsol": 168.4, "LDA": 164.5, "HSE06": 197.9}, {"member": "ZrO2", "r²SCAN+rVV10": 129.9, "r²SCAN": 142.7, "PBEsol": 135.2, "LDA": 131.4, "HSE06": 163.8}], "agreement": {"margin": 2.0, "all methods": {"on_each_member's_sign": {"agree": 3, "disagree": 0}, "on_each_pair's_order": {"agree": 3, "disagree": 0}}, "r²SCAN against r²SCAN+rVV10": {"on_each_member's_sign": {"agree": 3, "disagree": 0}, "on_each_pair's_order": {"agree": 3, "disagree": 0}, "mean_difference": 13.2, "mean_absolute_difference_as_percent_of_the_mean_size": 8.9, "mean_absolute_difference_in_changes_between_members_as_percent_of_their_mean_size": 2.2}, "PBEsol against r²SCAN+rVV10": {"on_each_member's_sign": {"agree": 3, "disagree": 0}, "on_each_pair's_order": {"agree": 3, "disagree": 0}, "mean_difference": 3.6, "mean_absolute_difference_as_percent_of_the_mean_size": 2.4, "mean_absolute_difference_in_changes_between_members_as_percent_of_their_mean_size": 8.8}, "LDA against r²SCAN+rVV10": {"on_each_member's_sign": {"agree": 3, "disagree": 0}, "on_each_pair's_order": {"agree": 3, "disagree": 0}, "mean_difference": -0.3, "mean_absolute_difference_as_percent_of_the_mean_size": 0.9, "mean_absolute_difference_in_changes_between_members_as_percent_of_their_mean_size": 9.1}, "HSE06 against r²SCAN+rVV10": {"on_each_member's_sign": {"agree": 3, "disagree": 0}, "on_each_pair's_order": {"agree": 3, "disagree": 0}, "mean_difference": 32.7, "mean_absolute_difference_as_percent_of_the_mean_size": 22.0, "mean_absolute_difference_in_changes_between_members_as_percent_of_their_mean_size": 6.3}}}, {"quantity": "the barrier on the lowest free path found, in meV per formula unit", "methods_and_checks": ["DFT, from structures that the learned potential PET-MAD proposed. Each semilocal functional has its own relaxations, and any other method is a single point on those of r²SCAN+rVV10. A barrier is its top over the starting state, so it leaves out the larger climb from any lower structure on the way. On a free path the rows of atoms needn't reverse in step, so its barrier depends on the cell's size. The main method is r²SCAN+rVV10. The other methods have only the saddle that is highest in the main one. Barriers have no measured values. The nearest checks against measurements follow, for r²SCAN+rVV10. The steepest slope of a uniform reversal's energy against its polarisation, on the route where it's least, against the coercive fields along c of (111) HfO2 films with Ce, Y or Zr: 7.7 times as large on 5 values (mark 50%). This missed our marks. Films switch by nuclei and moving walls."], "members": [{"member": "Hf0.5Zr0.5O2", "r²SCAN+rVV10": 57.1, "r²SCAN": 61.3, "PBEsol": 56.3, "LDA": 56.2}, {"member": "HfO2", "r²SCAN+rVV10": 58.7, "r²SCAN": 62.9, "PBEsol": 57.7, "LDA": 57.5}, {"member": "ZrO2", "r²SCAN+rVV10": 39.2, "r²SCAN": 38.5, "PBEsol": 38.2, "LDA": 33.8, "HSE06": 38.7}]}, {"quantity": "the polarisation that reverses by the tetragonal structure, in μC/cm²", "methods_and_checks": ["DFT, from structures that the learned potential PET-MAD proposed. Each semilocal functional has its own relaxations, and any other method is a single point on those of r²SCAN+rVV10. The nearest checks against measurements follow, for r²SCAN+rVV10. The polarisation by the tetragonal route, against spontaneous ones inferred from Y-doped HfO2 films: 12% off on 3 values (mark 20%). This met our marks. That polarisation, against √3 times the remanent one of (111) HfO2 films with Ce, Y or Zr: 2.1 times as large on 5 values (mark 20%); the changes are 46% off; 2 of 2 go the right way. This missed our marks. A remanent value counts only the part of a film that is polar and switches."], "members": [{"member": "Hf0.5Zr0.5O2", "r²SCAN+rVV10": 53.8, "r²SCAN": 51.9, "PBEsol": 54.5, "LDA": 56.8}, {"member": "HfO2", "r²SCAN+rVV10": 54.1, "r²SCAN": 52.1, "PBEsol": 54.5, "LDA": 57.0}, {"member": "ZrO2", "r²SCAN+rVV10": 53.7, "r²SCAN": 51.6, "PBEsol": 54.5, "LDA": 56.5}], "agreement": {"margin": 0.3, "all methods": {"on_each_member's_sign": {"agree": 3, "disagree": 0}, "on_each_pair's_order": {"agree": 0, "disagree": 0, "too_close_to_tell": 3}}, "r²SCAN against r²SCAN+rVV10": {"on_each_member's_sign": {"agree": 3, "disagree": 0}, "on_each_pair's_order": {"agree": 1, "disagree": 0, "too_close_to_tell": 2}, "mean_difference": -2.0, "mean_absolute_difference_as_percent_of_the_mean_size": 3.7, "mean_absolute_difference_in_changes_between_members_as_percent_of_their_mean_size": null}, "PBEsol against r²SCAN+rVV10": {"on_each_member's_sign": {"agree": 3, "disagree": 0}, "on_each_pair's_order": {"agree": 0, "disagree": 0, "too_close_to_tell": 3}, "mean_difference": 0.633, "mean_absolute_difference_as_percent_of_the_mean_size": 1.2, "mean_absolute_difference_in_changes_between_members_as_percent_of_their_mean_size": null}, "LDA against r²SCAN+rVV10": {"on_each_member's_sign": {"agree": 3, "disagree": 0}, "on_each_pair's_order": {"agree": 1, "disagree": 0, "too_close_to_tell": 2}, "mean_difference": 2.9, "mean_absolute_difference_as_percent_of_the_mean_size": 5.4, "mean_absolute_difference_in_changes_between_members_as_percent_of_their_mean_size": null}}}, {"quantity": "the polarisation that reverses across the cation planes, in μC/cm²", "methods_and_checks": ["DFT, from structures that the learned potential PET-MAD proposed. Each semilocal functional has its own relaxations, and any other method is a single point on those of r²SCAN+rVV10. The nearest checks against measurements follow, for r²SCAN+rVV10. The polarisation by the tetragonal route, against spontaneous ones inferred from Y-doped HfO2 films: 12% off on 3 values (mark 20%). This met our marks. That polarisation, against √3 times the remanent one of (111) HfO2 films with Ce, Y or Zr: 2.1 times as large on 5 values (mark 20%); the changes are 46% off; 2 of 2 go the right way. This missed our marks. A remanent value counts only the part of a film that is polar and switches."], "members": [{"member": "Hf0.5Zr0.5O2", "r²SCAN+rVV10": 67.6, "r²SCAN": 68.9, "PBEsol": 67.3, "LDA": 67.0}, {"member": "HfO2", "r²SCAN+rVV10": 68.2, "r²SCAN": 69.5, "PBEsol": 67.9, "LDA": 67.5}, {"member": "ZrO2", "r²SCAN+rVV10": 66.9, "r²SCAN": 68.3, "PBEsol": 66.6, "LDA": 66.4}], "agreement": {"margin": 0.3, "all methods": {"on_each_member's_sign": {"agree": 3, "disagree": 0}, "on_each_pair's_order": {"agree": 3, "disagree": 0}}, "r²SCAN against r²SCAN+rVV10": {"on_each_member's_sign": {"agree": 3, "disagree": 0}, "on_each_pair's_order": {"agree": 3, "disagree": 0}, "mean_difference": 1.33, "mean_absolute_difference_as_percent_of_the_mean_size": 2.0, "mean_absolute_difference_in_changes_between_members_as_percent_of_their_mean_size": 7.7}, "PBEsol against r²SCAN+rVV10": {"on_each_member's_sign": {"agree": 3, "disagree": 0}, "on_each_pair's_order": {"agree": 3, "disagree": 0}, "mean_difference": -0.3, "mean_absolute_difference_as_percent_of_the_mean_size": 0.4, "mean_absolute_difference_in_changes_between_members_as_percent_of_their_mean_size": 0.0}, "LDA against r²SCAN+rVV10": {"on_each_member's_sign": {"agree": 3, "disagree": 0}, "on_each_pair's_order": {"agree": 3, "disagree": 0}, "mean_difference": -0.6, "mean_absolute_difference_as_percent_of_the_mean_size": 0.9, "mean_absolute_difference_in_changes_between_members_as_percent_of_their_mean_size": 15.4}}}]}